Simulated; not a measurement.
{"formula": "U4PS3", "space_group": "R-3m", "property": "magnetic ground state among collinear orders", "method": {"name": "r²SCAN", "program": "dft", "known_error": "On compounds of Ce, Yb and the actinides in our tests, it told rightly whether a magnet has a net moment or is an antiferromagnet in 29 of 41, and gave moments to 30 of 43 that have no magnetic order. Its competing phases and elements may have used any of our builds. Put on one zero, their energies agreed within 0.13 meV per atom in nine of ten, but about one magnetic run in fifty ended in another state."}, "notes": ["The moments are spins alone, and a site's is that within a sphere whose radius is about 0.4 of its atom's shortest bond.", "A label such as U1 counts that element's sites, in the structure's order.", "The values with spin–orbit coupling rest on a further run, with no atom moved and the spins started along c. All the others leave it out. A small change in an actinide's spin doesn't show that the coupling matters little.", "The polarisation is averaged over about 0.1 eV.", "A partly filled 5f shell has several states in r²SCAN, and a calculation can end in one that is up to 0.1 eV per atom above the lowest, with another gap and another ranking of the magnetic orders. In our tests, r²SCAN's volumes for metals with moments on uranium ran from 4% too small to 7% too large. An order of the 5f electrons can distort a crystal far more here than it really does: in our tests it strained a cubic one by 3.5%.", "The moments on uranium are the spins alone, without the orbital moment, which opposes the spin and is usually as large or larger. The real moments on uranium, and their order, may be quite different, and in many such metals they vanish.", "DFT can miss strong correlation in the 5f bands of uranium, so the real states at the Fermi level may be quite different.", "r²SCAN can give a metal moments that are too large, or that the real one lacks, and can choose the wrong order."], "caution": "Some of these results are doubtful; see the notes after them.", "structure": {"cell": {"a": 7.67, "c": 10.308}, "sites": [["U", "3a", 0, 0, 0], ["U", "9e", 0.5, 0, 0], ["P", "3b", 0, 0, 0.5], ["S", "9d", 0.5, 0, 0.5]], "relaxed_in": "r²SCAN", "starting_structure": "a calculated one from the Alexandria database"}, "values": {"magnetic_order": "ferromagnetic", "kind_of_order_is_decided_in_this_method": false, "net_moment_μB_per_formula_unit": 10.29, "magnetisation_T": 0.68, "site_moments_μB": {"U1": 2.27, "U2": 2.19, "P": -0.09, "S": -0.04}, "spin_polarisation_at_fermi_level_percent": 28, "with_spin_orbit": {"sizes_of_spin_moments_μB": {"U": 1.98}, "net_spin_moment_μB_per_formula_unit": 9.25}, "without_it_on_the_same_k_points": {"sizes_of_spin_moments_μB": {"U": 2.19}, "net_spin_moment_μB_per_formula_unit": 10.1}, "list_of_orders_from_another_structure_or_filling": [{"order": "spins opposed in half of the U1–U2 pairs at 4.01 Å, all of the U1–U1 pairs at 5.67 Å and all of the U2–U2 pairs at 5.67 Å", "energy_meV_per_magnetic_atom": -92}, {"order": "spins opposed in 2/3 of the U1–U2 pairs at 4.01 Å, 1/3 of the U1–U1 pairs at 5.67 Å and 1/3 of the U2–U2 pairs at 5.67 Å", "energy_meV_per_magnetic_atom": -47}, {"order": "spins opposed in 2/3 of the U1–U2 pairs at 4.01 Å, none of the U1–U1 pairs at 5.67 Å and none of the U2–U2 pairs at 5.67 Å", "energy_meV_per_magnetic_atom": -45}, {"order": "parallel spins", "energy_meV_per_magnetic_atom": 0}]}, "ground_state": {"method": "r²SCAN", "program": "dft", "energy_above_hull_meV_per_atom": 2}, "notes_on_the_results": {"notes": ["By their coarse meshes of k-points, the list's energies can be several meV off.", "The crystal's relaxation began in space group Pm-3m with 8 atoms in the primitive cell, and didn't keep that symmetry.", "The magnetic order is undecided, since an order that lay near or below parallel spins in rougher runs has no final run on this structure. The values are for the lowest that has one. The pairs that S bridges at over 140° are U–S–U at 5.60 Å (180°).", "This is the lowest state found from eight collinear starts. The list's distances and energies, per U, are from rougher runs with fewer k-points, on the structure to which parallel spins first relaxed. With the two compared states relaxed and with the full k-points, the best other state lies 45 meV per U higher. The list leaves out further states, from −16.1 up.", "Parallel spins gain 145 meV per U by a distortion that changes the crystal's symmetry, to which an opposed order led. Much of that gain may come from another filling of the f orbitals, and not from the atoms' moves.", "Another order, which lay 47 meV per U below parallel spins in the rougher runs, has no final run on this state's structure. So their lead may be smaller.", "The list is from before parallel spins gained 145 meV per U, so its differences hold much of that gain, and aren't couplings of the spins."]}}